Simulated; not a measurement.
{"formula": "La3ZnAl3Ge2", "space_group": "P-62m", "property": "orbital make-up of the electronic states", "method": {"name": "r²SCAN, with Löwdin's projections of the states", "program": "our DFT code", "known_error": "In our tests on 61 crystals, our DFT code and VASP agreed within 0.05 eV on a centre and 1 point on a share nine times in ten, but another choice of orbitals often changes a share by 10 to 60% of itself, and typically moves a centre by 0.1 eV, or by 0.3 for an early metal's d and 0.7 for a metal's p."}, "notes": ["Our DFT code projects the states on free atoms' orbitals, made orthogonal by Löwdin's method, and our own script averages over energy, so counts and shares are approximate.", "A shell's centre is the mean energy of the middle 80% of its filled states, over all its element's atoms, and its marks are the means around their 10% and 90% points. Its count includes its share of the bonds, so a formally empty shell has one too.", "In our tests against measurement (in arXiv:1505.05245 and arXiv:2007.11150), r²SCAN put the d states of Zn and Cd 1.6 to 3.2 eV too high.", "Densities of states are of both spins, and are converged to about 5%, except beside narrow peaks and in dips. Those at the Fermi level are averaged over about 0.1 eV, so beside a steep edge they take in its tail.", "The rest of the states lies in shells that aren't named, such as most elements' outer s, or in no orbital, as between the atoms. Most metals' empty p shells aren't projected on, so their neighbours' counts and shares take in part of that weight.", "The d shell of La is wide enough to take in part of the neighbours' states, so its weight in the filled states and at the Fermi level can be too high.", "The f shell of La is empty in the free atom, so its count is mixed in from other states, and its weight in the filled states and at the Fermi level depends much on the projection."], "structure": {"cell": {"a": 7.392, "c": 4.375}, "sites": [["La", "3f", 0.4027, 0, 0], ["Zn", "1a", 0, 0, 0], ["Al", "3g", 0.7724, 0, 0.5], ["Ge", "2d", "1/3", "2/3", 0.5]], "relaxed_in": "r²SCAN", "starting_structure": "a calculated one from the Alexandria database"}, "values": {"filled_shells": {"La 5d": {"electrons_per_atom": 2.3, "centre_eV": -2.29, "lower_mark_eV": -6.8, "upper_mark_eV": -0.4}, "La 4f": {"electrons_per_atom": 0.2, "centre_eV": -1.57, "lower_mark_eV": -4.8, "upper_mark_eV": -0.2}, "Zn 3d": {"electrons_per_atom": 9.9, "centre_eV": -7.8, "lower_mark_eV": -7.9, "upper_mark_eV": -7.6}, "Al 3p": {"electrons_per_atom": 2.1, "centre_eV": -2.85, "lower_mark_eV": -7.4, "upper_mark_eV": -0.7}, "Ge 4s": {"electrons_per_atom": 1.3, "centre_eV": -8.29, "lower_mark_eV": -9.0, "upper_mark_eV": -5.1}, "Ge 4p": {"electrons_per_atom": 2.8, "centre_eV": -2.22, "lower_mark_eV": -4.8, "upper_mark_eV": -0.8}}, "states_at_the_fermi_level_per_eV_per_atom": 0.32, "mean_states_per_eV_per_atom_in_ranges_from_the_fermi_level": {"−1.5 to 0 eV": 0.52, "−0.3 to 0 eV": 0.42, "0 to 0.3 eV": 0.25, "0 to 1.5 eV": 0.56}, "shares_at_the_fermi_level_percent": {"La 5d": 51, "Al 3p": 19, "Ge 4p": 15, "La 4f": 5, "Zn 3d": 1, "the rest": 8}, "states_at_the_fermi_level_per_eV_per_atom_of_its_element": {"La 5d": 0.48, "La 4f": 0.05, "Zn 3d": 0.019, "Al 3p": 0.18, "Ge 4s": 0.005, "Ge 4p": 0.22}}, "ground_state": {"method": "r²SCAN", "program": "our DFT code", "energy_above_hull_meV_per_atom": 71, "magnetic_order": "none"}, "notes_on_the_results": {"notes": ["Energies are from the Fermi level, and states are counted down to −12 eV, or −17 for La 5d, Zn 3d, Al 3p, Ge 4s and Ge 4p. A shell may have gaps between its marks, so its centre is a mean and needn't be a level. Weight in a distant band can pull a mark far out, and the centre too.", "Within 1.5 eV of the Fermi level the density of states, per eV and atom and averaged over about 0.1 eV, is highest (1.18) at the upper end of that range. Within 1.5 eV of the Fermi level it is lowest (0.19) at +0.40 eV."]}, "run_times": {"this_property": ["Our DFT code, r²SCAN single point with density of states (9 atoms, 288 k-points, 1,500-point k-mesh for the density of states): 42 s on 16 vCPUs (Intel Xeon)."]}}